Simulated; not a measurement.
{"formula": "CoPtTe4", "space_group": "C2/m", "property": "plasma frequency and Fermi velocity", "method": {"name": "r²SCAN+rVV10", "program": "The DFT code and BoltzTraP2 26.3.1", "known_error": "In our tests on 28 metals, its plasma frequencies missed the measured ones by 13% in the median and were mostly too high, most of all in the magnets Fe and FeSn, at 1.7 and 2.6 times the measured."}, "notes": ["BoltzTraP2 interpolated the bands from 1180 irreducible k-points. The sums over the Fermi surface are at 300 K, without spin–orbit coupling. The plasma frequency is Drude's, unscreened. All electrons are taken to have one mean free path λ, which isn't calculated. Correlations that make electrons heavier are left out."], "structure": {"cell": {"a": 12.658, "b": 3.914, "c": 6.809, "beta": 122.32}, "sites": [["Co", "2a", 0, 0, 0], ["Pt", "2d", 0, 0.5, 0.5], ["Te", "4i", 0.1242, 0, 0.8054], ["Te", "4i", 0.3778, 0, 0.7248]], "relaxed_in": "r²SCAN+rVV10", "starting_structure": "a calculated one, made by putting other elements into a structure from the Materials Project or the Crystallography Open Database and relaxing it with the learned potential PET-OMat"}, "values": {"plasma_frequency_eV": 3.98, "rms_fermi_velocity_1e5_m_per_s": 7.28, "resistivity_times_mean_free_path_1e-16_ohm_m2": 24.1, "lowest_plasma_frequency_eV": 3.11, "highest_plasma_frequency_eV": 4.49, "resistivity_times_mean_free_path_along_best_axis_1e-16_ohm_m2": 19.0, "resistivity_times_mean_free_path_along_worst_axis_1e-16_ohm_m2": 38.1}, "ground_state": {"method": "r²SCAN+rVV10", "program": "dft", "energy_above_hull_meV_per_atom": 9, "magnetic_order": "none"}, "notes_on_the_results": {"notes": ["The plasma frequency is 4.49 eV along b, 4.22 at 5° from c and 3.11 at 5° from the normal to the bc plane, with a root mean square of 3.98. On their own k-mesh, these sums have 0.27 states per eV and atom at the Fermi level.", "The resistivity times λ is 19.0 × 10⁻¹⁶ Ω m² along b, 22.1 at 3° from c and 38.1 at 3° from the normal to the bc plane, with a harmonic mean of 24.1."]}, "run_times": {"this_property": ["r²SCAN+rVV10 single point with band energies, 5 runs (6 atoms, 300 k-points): from 9 s (bands at 152 k-points) to 17 s (bands at 1,180 k-points) on 16 vCPUs (AMD EPYC), summing to 64 s.", "BoltzTraP2, band interpolation and Boltzmann transport, 3 runs (6 atoms): from 9 s (4 bands, 152 irreducible k-points) to 12 s (5 bands, 1,180 irreducible k-points) on 4 vCPUs (AMD EPYC), summing to 31 s.", "Together these used 19 vCPU-minutes."]}}